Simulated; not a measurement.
{"formula": "K2Ag2TiTe4", "space_group": "C222", "property": "effective masses", "method": {"name": "r²SCAN+rVV10 without spin–orbit coupling or phonons, as the bare bands' conductivity masses, averaged over each edge's carriers at 300 K", "program": "The DFT code and BoltzTraP2 26.3.1", "known_error": "In our tests against HSE06 with spin–orbit coupling, r²SCAN's mean masses were 8% off for the electrons of 12 semiconductors and 13% off for the holes of nine, which were mostly too light."}, "notes": ["A carrier's mass is the harmonic mean over directions.", "The distance to the next band is the least at one k-point, among the states within 0.1 eV of the edge.", "Coordinates of k are in the reciprocal axes of the conventional cell.", "The remaining notes are on the crystal's structure and ground state.", "r²SCAN+rVV10 puts Cu's and Ag's filled d levels too high, so such a compound's gap is typically 0.6 to 1.1 eV too narrow, and can close."], "structure": {"cell": {"a": 6.351, "b": 14.347, "c": 6.325}, "sites": [["K", "4k", 0.25, 0.25, 0.2555], ["Ag", "2a", 0, 0, 0], ["Ag", "2c", 0.5, 0, 0.5], ["Ti", "2b", 0, 0.5, 0], ["Te", "8l", 0.2341, 0.3874, 0.7661]], "relaxed_in": "r²SCAN+rVV10", "starting_structure": "a calculated one, made by putting other elements into a structure from the Materials Project or the Crystallography Open Database and relaxing it with the learned potential PET-OMat"}, "values": {"electron_mass_mₑ": 0.96, "electron_masses_by_direction_mₑ": {"along a": 0.74, "along b": 1.1, "along c": 1.1}, "electron_density_of_states_mass_mₑ": 0.91, "effective_density_of_conduction_states_at_300_K_per_cm3": 2.2e+19, "conduction_bottom_at": "zone-boundary point k = (0, 1, 0)", "distance_to_the_next_conduction_band_eV": 0.3, "hole_mass_mₑ": 0.65, "hole_masses_by_direction_mₑ": {"along b": 0.41, "along c": 0.9, "along a": 0.97}, "hole_density_of_states_mass_mₑ": 0.71, "effective_density_of_valence_states_at_300_K_per_cm3": 1.5e+19, "valence_top_at": "zone-boundary point k = (0, 0, 0.5)", "distance_to_the_next_valence_band_eV": 0.76}, "ground_state": {"method": "r²SCAN+rVV10", "program": "dft", "energy_above_hull_meV_per_atom": 0, "magnetic_order": "none"}, "run_times": {"this_property": ["r²SCAN+rVV10 single point with band energies, 2 runs (9 atoms, 36 k-points, bands at 42 k-points): 18 to 30 s each on 4 vCPUs (Intel Xeon).", "r²SCAN+rVV10 single point with band energies, 4 runs (9 atoms, 36 k-points): from 12 s (bands at 240 k-points) to 32 s (bands at 320 k-points) on 16 vCPUs, summing to 95 s.", "BoltzTraP2, band interpolation and Boltzmann transport (9 atoms, 4 bands, 540 irreducible k-points): 14 s on 4 vCPUs (AMD EPYC).", "Together these used 29 vCPU-minutes."]}}